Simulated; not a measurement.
{"formula": "CsLiThF6", "space_group": "P312", "property": "effective masses", "method": {"name": "r²SCAN without spin–orbit coupling or phonons, as the bare bands' conductivity masses, averaged over each edge's carriers at 300 K", "program": "The DFT code and BoltzTraP2 26.3.1"}, "notes": ["A carrier's mass is the harmonic mean over directions.", "The distance to the next band is the least at one k-point, among the states within 0.1 eV of the edge.", "In reality an actinide's 5f bands are much changed by spin–orbit coupling and by correlation, which are left out, so the figures for any edge that is made of them are only a rough guide.", "Coordinates of k are in the reciprocal axes of the conventional cell.", "The remaining notes are on the crystal's structure and ground state.", "The gap of a halide in r²SCAN is typically 25 to 35% too narrow, by our tests.", "With spin–orbit coupling a gap in r²SCAN is usually too narrow, so it needn't be nearer the real one than the gap without."], "caution": "Some of these results are doubtful; see the notes after them.", "structure": {"cell": {"a": 5.734, "c": 6.58}, "sites": [["Cs", "1a", 0, 0, 0], ["Li", "1d", "1/3", "2/3", 0.5], ["Th", "1f", "2/3", "1/3", 0.5], ["F", "6l", 0.0207, 0.3891, 0.6807]], "relaxed_in": "r²SCAN", "starting_structure": "a calculated one from the Alexandria database"}, "values": {"electron_mass_mₑ": 0.72, "electron_masses_by_direction_mₑ": {"in the ab plane": 0.73, "along c": 0.71}, "electron_density_of_states_mass_mₑ": 0.71, "effective_density_of_conduction_states_at_300_K_per_cm3": 1.5e+19, "conduction_bottom_at": "Γ", "distance_to_the_next_conduction_band_eV": 0.43, "hole_mass_mₑ": 5.9, "hole_masses_by_direction_mₑ": {"in the ab plane": 4.5, "along c": 15}, "hole_density_of_states_mass_mₑ": 7.7, "effective_density_of_valence_states_at_300_K_per_cm3": 5.3e+20, "valence_top_at": "near k = (0.33, 0.33, 0.02)", "distance_to_the_next_valence_band_eV": 0.05}, "ground_state": {"method": "r²SCAN", "program": "dft", "energy_above_hull_meV_per_atom": 140, "magnetic_order": "none"}, "notes_on_the_results": {"on_the_method": {"known_error": "We have no test on bands as narrow as its holes', whose masses depend strongly on the functional, and whose real carriers often hop as small polarons."}}, "run_times": {"this_property": ["r²SCAN single point with band energies, 4 runs (9 atoms, 4×4×4 k-mesh): from 6 s (bands at 1 k-point) to 17 s (bands at 115 k-points) on 4 vCPUs (Intel Xeon), summing to 48 s.", "r²SCAN single point with band energies, 2 runs (9 atoms, 4×4×4 k-mesh, bands at 320 k-points): 12 to 17 s each on 16 vCPUs (Intel Xeon).", "BoltzTraP2, band interpolation and Boltzmann transport (9 atoms, 4 bands, 145 irreducible k-points): 7 s on 4 vCPUs (AMD EPYC).", "Together these used 11 vCPU-minutes."]}}